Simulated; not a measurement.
{"material": "amorphous Al₂O₃", "defect": "interstitial Na", "method": "These results are calculated by density functional theory, in the hybrid HSE06 unless a key names another functional. The film is modelled by 6 periodic cells, with no surface, which were chosen from 8 for a low energy and a wide gap. First the learned potential PET-MAD-S 1.6 quenched them from the melt at about 60 K/ps, with springs to keep hot anions from pairing. r²SCAN then aged each by keeping whichever of over 100 local disturbances lowered it, and r²SCAN+rVV10 relaxed it to zero stress. Plain r²SCAN then relaxed its atoms once more. Each site is a random hollow of a cell. The film only relaxes about the defect, and isn't melted or annealed with it, so an impurity that was there during growth may be bonded otherwise. The search can move the defect by a bond or more, and to another place at each charge. Our plane-wave PAW DFT code relaxed each charge at fixed volume and spin, first in r²SCAN (500 eV) from distorted starts and from the neighbouring charges' structures, and then in HSE06 (450 eV) from the best of those, at the k-point (¼, ¼, ¼), with Γ too for the band edges. Spin–orbit coupling and zero-point motion are left out. Charged cells have Kumagai and Oba's correction, and vertical levels that of Gake et al., both in our own code, with the film's dielectric constants from perturbation theory in r²SCAN, at Γ in one to three of its cells.", "known_error": "In our tests, mostly on vacancies, H and main-group guests in oxides and nitrides, a site's thermodynamic level in HSE06 moved by 0.05 eV in VASP at the same structures (root mean square), by 0.2 in a cell four times as large, and by 0.2 with 60% more starts, which moved a mean of six sites by 0.1. Most hardly moved, and a few by 1 eV or more. Those starts moved HSE06's vertical levels by 0.4 eV, and formation energies in both HSE06 and r²SCAN by 0.2, apart from two sites in Si₃N₄. Where we compared them, HSE06's gaps of such cells lay from about 1.5 eV under measured ones (SiO₂ and AlN) to about 1 over (Nb₂O₅), so whether a level near an edge is in a real film's gap isn't settled.", "check_against_measurements": "In HSE06, eleven vertical levels in amorphous oxides were 0.9 eV from measured absorption, photoemission and detrapping energies (root mean square), which misses our bar of 0.6, though an absorption also has the attraction that these leave out. The error in a change was 1.2 eV, against 2.1 for predicting none. HSE06's thermodynamic levels in two silicate glasses failed against redox potentials in melts: under 80% of pairs were in order, and changes were worse than predicting none. A melt compensates each charge and these cells don't, and the errors follow the defect's charge, by about 1 eV for each unit.", "definitions": "A level is the Fermi level at which two relaxed charges are equal in energy, whatever barrier lies between them. A vertical level keeps the atoms of its first charge, and has no attraction between electron and hole. Each method's edges are its own highest filled and lowest empty levels of the same cell with nothing added. They can be tail states, and they and the film's own traps can lie on the miscoordinated atoms that a fast quench leaves. U is the level at which a charge gains an electron less that at which it loses one. It is given only at sites where every carrier is on or beside the defect, and the spin on the Na changes in both steps with no bond between anions made or broken, so its mean needn't be the difference of the mean levels. A carrier counts as spread if under about half of it lies in a sphere of 15 atoms' volume. So small a cell can't hold a shallow, hydrogen-like state. A state with no unpaired electron is spin-restricted. Each method has its own state of each charge, which is the lowest that it found, except that one with a spread carrier has to be 0.7 eV lower to count, and one with a carrier trapped elsewhere 0.5 eV. Charges that weren't tried can be lower, as the film itself can trap further carriers. A bond is any contact within 0.45 Å of the covalent radii's sum that no third atom bridges at over 80°. Formation energies have the Fermi level at the method's own valence edge, and exchange atoms with bcc Na. They leave out what the glass itself gained, where undoing the defect shows a gain. If the Na held all the change, its formal valence would be the charge.", "charges_tried": ["+1", "0"], "sites": 6, "levels": [{"charges": "+1/0", "above_valence_edge_in_hse06_ev": {"mean": 5.22, "standard_deviation": 0.24, "sites": 6}, "below_conduction_edge_in_hse06_ev": {"mean": 0.25, "standard_deviation": 0.1, "sites": 6}, "above_valence_edge_by_site_in_hse06_ev": [5.45, 5.43, 5.37, 5.18, 4.99, 4.88], "above_valence_edge_in_r2scan_ev": {"mean": 4.32, "standard_deviation": 0.24, "sites": 6}, "notes_on_hse06": ["At all 6 sites a carrier lies mainly on the film's atoms beyond the defect's first neighbours at charge 0, in a trap that the film has anyway or that the defect made."]}], "states_in_hse06": [{"charge": "+1", "sites_where_it_is_the_lowest_of_the_charges_tried_somewhere_in_the_gap": 6, "sites_by_unpaired_electrons": {"0": 6}, "bonds_of_the_added_Na": {"O": {"mean_number": 6.3, "mean_length_angstrom": 2.39}}, "formation_energy_in_r2scan_ev": {"mean": -2.75, "standard_deviation": 0.98, "sites": 6}}, {"charge": "0", "sites_by_where_its_carriers_lie": {"some trapped elsewhere in the film": 6}, "sites_where_it_is_the_lowest_of_the_charges_tried_somewhere_in_the_gap": 6, "sites_by_unpaired_electrons": {"1": 6}, "sites_by_element_with_most_spin": {"Al": 6}, "spin_on_the_added_Na_where_the_state_has_unpaired_electrons": {"mean": 0.04, "standard_deviation": 0.06, "sites": 6}, "bonds_of_the_added_Na": {"O": {"mean_number": 5.8, "mean_length_angstrom": 2.38}}, "formation_energy_in_r2scan_ev": {"mean": 1.57, "standard_deviation": 0.91, "sites": 6}}], "film": {"cells": 6, "atoms_in_a_cell": {"Al": 44, "O": 66}, "atoms_of_all_its_cells_by_number_of_bonds_in_r2scan": {"Al": {"4": 123, "5": 122, "6": 19}, "O": {"2": 13, "3": 342, "4": 41}}, "density_in_r2scan_rvv10_g_per_cm3": 3.18, "static_dielectric_constant_in_r2scan": 7.95, "electronic_dielectric_constant_in_r2scan": 2.79, "gap_in_hse06_ev": 5.46, "gap_in_r2scan_ev": 4.36, "cells_found_to_trap_one_hole_stably_with_nothing_added_in_hse06": "6 of 6", "level_of_that_hole_above_valence_edge_in_hse06_ev": {"mean": 0.62, "standard_deviation": 0.25, "sites": 6}, "cells_found_to_trap_one_electron_stably_with_nothing_added_in_hse06": "0 of 6"}, "run_times": ["a batch of r²SCAN relaxations in our DFT code, 50 runs (110 to 111 atoms): 11 to 563 s each on 16 vCPUs (AMD EPYC).", "a batch of r²SCAN single points in our DFT code, 6 runs (110 atoms): 9 to 12 s each on 16 vCPUs (AMD EPYC).", "a batch of HSE06 relaxations in our DFT code, 25 runs (110 to 111 atoms): 50 to 491 s each on 16 vCPUs (AMD EPYC).", "a batch of HSE06 single points in our DFT code, 6 runs (110 atoms): 19 to 27 s each on 16 vCPUs (AMD EPYC)."]}